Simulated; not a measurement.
{"formula": "CePtAl5", "space_group": "P4/mmm", "property": "electric field gradients and quadrupole couplings", "method": {"name": "r²SCAN", "program": "dft", "known_error": "These runs use the DFT code's usual PAW data, as the ground state did."}, "notes": ["The gradients are for atoms at rest. Vzz is the tensor's principal value of largest size. A coupling is the size of eQVzz/h, for the isotope's tabulated quadrupole moment Q (Stone, IAEA, INDC(NDS)-0833, 2021). A site's number counts its element's sites in the structure's order.", "Spin–orbit coupling is left out, which can move the gradients at and beside Ce and Pt. In our tests it moved some heavy elements' by next to nothing, and Bi's in Bi₂Se₃ by over half.", "We haven't compared a gradient at Pt with measurement, so the known error doesn't cover it.", "The gradients are those of the magnetic state, whose order, uneven filling of the orbitals or slight distortion can give a site a gradient or an asymmetry that the structure's symmetry forbids. Where it makes a site's atoms differ, the largest is given. An NQR line leaves out the hyperfine field of that order, which would split it.", "The remaining notes are on the crystal's structure and ground state.", "r²SCAN leaves the 4f electron of trivalent Ce at the Fermi level, which can make an insulator a metal. A partly filled 4f shell has several states in r²SCAN, and a calculation can end in one that is up to 0.1 eV per atom above the lowest.", "r²SCAN can give a metal moments that are too large, or that the real one lacks, and can choose the wrong order."], "caution": "Some of these results are doubtful; see the notes after them.", "values": {"sites": {"Ce": {"Vzz_1e21_V_per_m2": null}, "Pt": {"Vzz_1e21_V_per_m2": -3.07, "asymmetry": 0.0, "Vzz_axis": "along c"}, "Al1": {"Vzz_1e21_V_per_m2": 1.63, "asymmetry": 0.0, "isotope": "27Al", "quadrupole_coupling_size_MHz": 5.79, "highest_NQR_line_MHz": 1.74}, "Al2": {"Vzz_1e21_V_per_m2": 4.46, "asymmetry": 0.17, "isotope": "27Al", "quadrupole_coupling_size_MHz": 15.8, "highest_NQR_line_MHz": 4.71}}}, "structure": {"cell": {"a": 4.344, "c": 6.954}, "sites": [["Ce", "1a", 0, 0, 0], ["Pt", "1b", 0, 0, 0.5], ["Al", "1c", 0.5, 0.5, 0], ["Al", "4i", 0, 0.5, 0.3016]], "relaxed_in": "r²SCAN", "starting_structure": "a calculated one from the Alexandria database"}, "ground_state": {"method": "r²SCAN", "program": "dft", "energy_above_hull_meV_per_atom": 47, "magnetic_order": "antiferromagnetic"}, "notes_on_the_results": {"notes": ["In 10²¹ V/m², Vzz comes out as +0.96 (asymmetry 0.00) at Ce. That isn't given as a value, since the f shell may be partly filled, and this calculation can't be relied on for which of its orbitals are filled.", "By Löwdin's projections in the DFT code, Pt's d orbitals hold 8.96 electrons, and dxy + dx²−y² − (dxz + dyz)/2 − dz² is −0.02, with z along the axis of Vzz. These counts move charge from anions to cations, so they compare only between sites with like neighbours, and to about 0.03 electron. A positive imbalance makes Vzz more positive, but uneven p orbitals, which aren't counted, often outweigh it.", "The gradient at Pt is what is left of large parts that cancel.", "At Al1 and Al2, a coarser mesh of k-points may change the gradient by up to a quarter, or by 0.04 × 10²¹ V/m² where it is small."]}, "run_times": {"this_property": ["r²SCAN single point with electric field gradients (14 atoms, 864 k-points, spin-polarised): 1.7 min on 4 vCPUs (Intel Xeon).", "r²SCAN single point with electric field gradients on a coarser k-mesh as a check (14 atoms, 392 k-points, spin-polarised): 1.9 min on 4 vCPUs (Intel Xeon).", "r²SCAN single point (14 atoms, 400 k-points, spin-polarised): 60 s on 16 vCPUs (Intel Xeon).", "Together these used 31 vCPU-minutes."]}}